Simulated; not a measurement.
{"series": "A molecule parts over two of the surface's atoms (the etchant: HX; the proton's relay: none; the surface: bare anatase TiO₂(101); the earlier steps: 3 × HX on one Ti; the atoms to which its halves are drawn: Ti and O)", "what_changes": "the halogen X", "about": "These values are gathered from the members' own records, and the series may have further members that aren't given here. A pair of members is compared in the methods that have both. The methods disagree on it if two put it in opposite orders, each by more than any stated margin, and it's otherwise too close to tell if one is within that margin. Signs are counted likewise. A percentage is null where the mean size is within the margin. Agreement between methods doesn't show that they're right.", "quantities": [{"quantity": "the adsorption energy, in eV", "methods_and_checks": ["Plane-wave PAW DFT on slabs in the DFT code, with no zero-point terms. A learned potential proposed the structures, r²SCAN+rVV10 converged them, and any other method is a single point on those. This sort of step hasn't been checked against measurements. Where 17 saddles from the same search were set against experiments, mostly for small molecules on silicon and metals, r²SCAN+rVV10's energy from the gas was off by 0.38 eV on average (70% of their mean size), and too low in 16. RPBE has no dispersion term, so can put a state that dispersion binds, as it does a large adsorbed molecule, far too high. The methods' agreement is therefore also counted without it."], "agreement": {"margin": 0.03, "all methods but RPBE": {"on_each_pair's_order": {"agree": 1, "disagree": 0}}, "all methods": {"on_each_pair's_order": {"agree": 1, "disagree": 0}}, "HSE06-D3(BJ) against r²SCAN+rVV10": {"on_each_pair's_order": {"agree": 1, "disagree": 0}, "mean_difference": 0.03, "mean_absolute_difference_as_percent_of_the_mean_size": 10.6}, "rev-vdW-DF2 against r²SCAN+rVV10": {"on_each_pair's_order": {"agree": 1, "disagree": 0}, "mean_difference": 0.165, "mean_absolute_difference_as_percent_of_the_mean_size": 19.4}, "ωB97M-V against r²SCAN+rVV10": {"on_each_pair's_order": {"agree": 1, "disagree": 0}, "mean_difference": 0.075, "mean_absolute_difference_as_percent_of_the_mean_size": 8.8}, "RPBE against r²SCAN+rVV10": {"on_each_pair's_order": {"agree": 1, "disagree": 0}, "mean_difference": 0.66, "mean_absolute_difference_as_percent_of_the_mean_size": 77.6}}}, {"quantity": "the reaction energy, in eV"}]}